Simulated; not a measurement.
{"material": "amorphous Y₀.₆Al₀.₄O₁.₅ on GaN", "family": "amorphous insulators on GaN and silicon carbide", "design": {"channel": "GaN", "host": "Y", "guest": "Al", "share": 0.4, "nitrogen": 0}, "what": "one cell of amorphous Y₀.₆Al₀.₄O₁.₅", "formula": "Al17Y25O63", "method": "Quenched from the melt with the learned potential PET-MAD, which also gave the vibrations, and relaxed with its cell in r²SCAN (our DFT code). The gap with vibrations is from one snapshot, so its difference from the gap at rest is noisy. A gap is at Γ. It passes over one filled level for every 20 anions, and up to as many empty ones that are spread over fewer than ten atoms. The optical permittivity is from r²SCAN in VASP.", "check_against_measurements": {"summary": "Barriers for holes were compared with 18 photoemission values from three groups, mostly of simple oxides on GaN. A change of insulator within one group's values was 0.63 eV off, against 1.03 eV for predicting no change, but among the metal oxides alone it was hardly better than predicting no change. Barriers for electrons failed the same check (1.6 eV off, no better than no change), and oxynitrides, the interface's own dipole and the other properties are unchecked.", "properties": {"barrier for holes": {"bar": "missed, with an error in a change of 0.63 eV, where 0.5 was allowed and predicting no change gives 1.03", "least_change_taken_as_resolved": "0.65 eV"}}, "failed": {"barrier for electrons": "an error in a change of 1.63 eV, against a bar of 0.50 and 1.60 for predicting no change"}}, "known_limit": "Against 12 measured cases on GaN and SiC, ten of this method's conduction edges were within about 0.8 eV, as often high as low. MgO's was about 3 eV too low, and that of an oxide of Al and Ti 1.5 eV too high. So a change in the barrier for electrons between insulators was no better than predicting none.", "caveats": ["By our own rule, a cell is partly crystallised if its cations' strongest Bragg peak is over half a perfect crystal's. Glassy ones have 0.15 to 0.4 of it, and some lie between.", "The hybrid's gaps of these glasses can miss those of real films by about 2 eV either way. Silica's is 9.9 eV against a measured 8.9 (Afanas'ev and Stesmans, 2000), and MgO's barriers on GaN are 2.3 eV for holes and 0.1 for electrons, against a measured 1.2 and 2.8 (Supardan and colleagues, 2019)."], "quench_ps": 13.8, "partly_crystallised": false, "density_g_cm3": 4.171, "optical_permittivity_zz": 3.297, "gap_ev": {"r2scan": 4.327, "hse06": 5.322, "dielectric_dependent_pbe0": 6.551, "dielectric_dependent_pbe0_with_vibrations": 6.367}, "cations": {"Al": {"anions_around": 4.176, "median_bond_angstrom": 1.779}, "Y": {"anions_around": 6.28, "median_bond_angstrom": 2.286}}, "largest_force_left_ev_angstrom": 0.043, "structure_from_learned_potential": {"lattice_angstrom": [[11.378, 0.0, 0.0], [0.0, 11.378, 0.0], [0.0, 0.0, 11.378]], "sites_fractional": [["Y", 0.1587, 0.7063, 0.476], ["O", 0.0123, 0.4449, 0.7658], ["Y", 0.2363, 0.5808, 0.9537], ["Y", 0.9436, 0.8313, 0.6502], ["Al", 0.0399, 0.986, 0.4342], ["Y", 0.8455, 0.2993, 0.7852], ["O", 0.726, 0.6174, 0.7843], ["Y", 0.6366, 0.8943, 0.0826], ["Y", 0.3211, 0.1675, 0.4524], ["O", 0.0771, 0.5986, 0.2644], ["Y", 0.4432, 0.0792, 0.9219], ["O", 0.0936, 0.8802, 0.5323], ["O", 0.3239, 0.0011, 0.3051], ["O", 0.8685, 0.8213, 0.8291], ["O", 0.1991, 0.2647, 0.5952], ["O", 0.4321, 0.3793, 0.7311], ["O", 0.8396, 0.7414, 0.3243], ["Al", 0.4706, 0.4429, 0.0651], ["O", 0.892, 0.9886, 0.4892], ["O", 0.5175, 0.74, 0.8859], ["Y", 0.542, 0.3606, 0.3577], ["Y", 0.6999, 0.6233, 0.2484], ["O", 0.0731, 0.3643, 0.1762], ["Al", 0.7442, 0.0662, 0.8937], ["Al", 0.1983, 0.9974, 0.2052], ["O", 0.3111, 0.0815, 0.0996], ["Y", 0.4218, 0.8324, 0.4542], ["O", 0.2367, 0.2815, 0.3163], ["O", 0.6848, 0.7044, 0.0484], ["O", 0.2194, 0.8627, 0.116], ["O", 0.8707, 0.1944, 0.2221], ["O", 0.9345, 0.7626, 0.0501], ["Y", 0.3647, 0.5117, 0.5827], ["O", 0.6249, 0.9705, 0.8958], ["Al", 0.5155, 0.0147, 0.6214], ["O", 0.6382, 0.0145, 0.5265], ["Y", 0.9941, 0.7678, 0.2244], ["Y", 0.8342, 0.3626, 0.317], ["Al", 0.4203, 0.0791, 0.2079], ["O", 0.2383, 0.5308, 0.749], ["O", 0.5389, 0.0591, 0.109], ["O", 0.5094, 0.1312, 0.7244], ["Al", 0.204, 0.8896, 0.9575], ["Al", 0.9346, 0.8808, 0.9543], ["O", 0.8543, 0.5161, 0.1855], ["Al", 0.5224, 0.6678, 0.03], ["O", 0.2051, 0.7521, 0.8854], ["O", 0.706, 0.9498, 0.2477], ["Al", 0.0386, 0.4097, 0.9159], ["O", 0.4043, 0.4896, 0.3963], ["O", 0.7983, 0.1043, 0.7569], ["O", 0.3892, 0.0076, 0.5346], ["O", 0.0968, 0.1298, 0.4312], ["Y", 0.9461, 0.1373, 0.0629], ["Y", 0.7834, 0.1373, 0.5599], ["O", 0.1069, 0.1306, 0.1788], ["O", 0.2791, 0.6157, 0.134], ["O", 0.7664, 0.4334, 0.9332], ["Y", 0.2344, 0.2578, 0.0748], ["Y", 0.7374, 0.8754, 0.422], ["Y", 0.6799, 0.1389, 0.2456], ["O", 0.7682, 0.7802, 0.5974], ["O", 0.981, 0.2698, 0.9308], ["O", 0.3274, 0.94, 0.8765], ["Y", 0.8338, 0.6194, 0.948], ["Al", 0.0063, 0.5036, 0.1608], ["O", 0.4339, 0.549, 0.9535], ["O", 0.5498, 0.5495, 0.1442], ["O", 0.4691, 0.2852, 0.523], ["O", 0.0053, 0.3291, 0.4016], ["O", 0.7503, 0.1978, 0.9751], ["Y", 0.6776, 0.6151, 0.5508], ["O", 0.0747, 0.9295, 0.2926], ["Al", 0.0863, 0.2437, 0.2942], ["Al", 0.5269, 0.2746, 0.6658], ["O", 0.7138, 0.2412, 0.4102], ["Al", 0.0592, 0.2544, 0.5292], ["O", 0.2944, 0.7502, 0.3346], ["Al", 0.3204, 0.7557, 0.1814], ["O", 0.1877, 0.3943, 0.9405], ["O", 0.1707, 0.5196, 0.5261], ["O", 0.9353, 0.2468, 0.6184], ["Y", 0.2567, 0.3206, 0.7719], ["O", 0.5141, 0.8682, 0.6727], ["O", 0.8307, 0.9871, 0.0026], ["Y", 0.3687, 0.7802, 0.7667], ["O", 0.466, 0.7839, 0.1256], ["O", 0.0651, 0.9625, 0.9565], ["O", 0.4836, 0.1801, 0.3043], ["O", 0.5494, 0.3486, 0.9719], ["Y", 0.5828, 0.4859, 0.8149], ["O", 0.0162, 0.5347, 0.0051], ["O", 0.5958, 0.7365, 0.4144], ["Al", 0.1016, 0.5372, 0.6704], ["O", 0.6709, 0.3285, 0.1824], ["O", 0.3208, 0.7222, 0.5773], ["Al", 0.692, 0.3315, 0.0279], ["O", 0.0302, 0.6685, 0.6354], ["O", 0.361, 0.3799, 0.1465], ["O", 0.6682, 0.3342, 0.6985], ["Y", 0.6655, 0.8039, 0.7776], ["O", 0.5255, 0.5909, 0.6522], ["O", 0.3094, 0.2047, 0.9025], ["Y", 0.2535, 0.479, 0.2836], ["O", 0.6964, 0.4937, 0.3954]]}, "structure_after_r2scan": {"lattice_angstrom": [[11.344, 0.098, 0.089], [0.098, 11.585, -0.113], [0.089, -0.113, 11.177]], "sites_fractional": [["Y", 0.1587, 0.7, 0.4738], ["O", 0.0102, 0.4488, 0.7697], ["Y", 0.2342, 0.5789, 0.9555], ["Y", 0.9436, 0.8312, 0.6467], ["Al", 0.0362, 0.9879, 0.4271], ["Y", 0.8466, 0.2938, 0.7901], ["O", 0.7275, 0.6154, 0.7758], ["Y", 0.6371, 0.8915, 0.0824], ["Y", 0.3211, 0.1636, 0.4512], ["O", 0.0765, 0.6024, 0.2735], ["Y", 0.438, 0.0689, 0.9178], ["O", 0.0853, 0.8727, 0.5153], ["O", 0.3174, 0.0106, 0.3019], ["O", 0.866, 0.8201, 0.829], ["O", 0.1966, 0.2612, 0.5975], ["O", 0.4344, 0.3808, 0.734], ["O", 0.84, 0.7451, 0.3155], ["Al", 0.4708, 0.4524, 0.0651], ["O", 0.8887, 0.9909, 0.4856], ["O", 0.5209, 0.748, 0.8914], ["Y", 0.54, 0.3583, 0.3575], ["Y", 0.7006, 0.6215, 0.2523], ["O", 0.0805, 0.3711, 0.1817], ["Al", 0.7429, 0.067, 0.8973], ["Al", 0.1966, 0.0028, 0.1989], ["O", 0.312, 0.0801, 0.0924], ["Y", 0.4224, 0.8257, 0.4579], ["O", 0.2398, 0.2812, 0.3169], ["O", 0.6888, 0.7019, 0.0468], ["O", 0.2218, 0.8648, 0.1133], ["O", 0.871, 0.196, 0.2198], ["O", 0.9358, 0.7619, 0.0475], ["Y", 0.3657, 0.5085, 0.5853], ["O", 0.6273, 0.9703, 0.8922], ["Al", 0.5133, 0.0109, 0.6212], ["O", 0.6403, 0.0127, 0.5314], ["Y", 0.0004, 0.7716, 0.222], ["Y", 0.8311, 0.3593, 0.3231], ["Al", 0.4196, 0.0784, 0.2044], ["O", 0.2369, 0.527, 0.7494], ["O", 0.5393, 0.0559, 0.1032], ["O", 0.5061, 0.13, 0.7228], ["Al", 0.2017, 0.885, 0.9538], ["Al", 0.9313, 0.8803, 0.9557], ["O", 0.8549, 0.5094, 0.198], ["Al", 0.5255, 0.6708, 0.0314], ["O", 0.207, 0.747, 0.8856], ["O", 0.6978, 0.9535, 0.2503], ["Al", 0.038, 0.4097, 0.9207], ["O", 0.4043, 0.4908, 0.3954], ["O", 0.8037, 0.1026, 0.7609], ["O", 0.3904, 0.0037, 0.5309], ["O", 0.0968, 0.1274, 0.4313], ["Y", 0.9502, 0.1351, 0.0593], ["Y", 0.7785, 0.1376, 0.5627], ["O", 0.1099, 0.1384, 0.1737], ["O", 0.278, 0.6195, 0.1367], ["O", 0.7716, 0.4342, 0.9344], ["Y", 0.2414, 0.261, 0.0755], ["Y", 0.7374, 0.8762, 0.4206], ["Y", 0.6802, 0.14, 0.2389], ["O", 0.7703, 0.7811, 0.5957], ["O", 0.9853, 0.2708, 0.9328], ["O", 0.3207, 0.9357, 0.8674], ["Y", 0.8385, 0.6198, 0.9396], ["Al", 0.0062, 0.5055, 0.1704], ["O", 0.4363, 0.556, 0.9507], ["O", 0.551, 0.5556, 0.144], ["O", 0.4641, 0.2847, 0.5242], ["O", 0.005, 0.327, 0.4055], ["O", 0.7502, 0.1998, 0.9783], ["Y", 0.6778, 0.6176, 0.5553], ["O", 0.0666, 0.941, 0.278], ["Al", 0.0894, 0.2475, 0.2937], ["Al", 0.5253, 0.2711, 0.6668], ["O", 0.709, 0.2387, 0.4107], ["Al", 0.0576, 0.2497, 0.5313], ["O", 0.2908, 0.759, 0.3362], ["Al", 0.3197, 0.7581, 0.1816], ["O", 0.1885, 0.3943, 0.9427], ["O", 0.1719, 0.5164, 0.5231], ["O", 0.932, 0.2433, 0.6201], ["Y", 0.2588, 0.3199, 0.7719], ["O", 0.5123, 0.866, 0.6708], ["O", 0.8282, 0.9883, 0.007], ["Y", 0.3723, 0.7704, 0.7672], ["O", 0.4673, 0.785, 0.1313], ["O", 0.0623, 0.9586, 0.9558], ["O", 0.4831, 0.1797, 0.3], ["O", 0.554, 0.3587, 0.9718], ["Y", 0.5869, 0.4826, 0.8134], ["O", 0.0157, 0.5349, 0.012], ["O", 0.5991, 0.7357, 0.4147], ["Al", 0.1008, 0.5363, 0.671], ["O", 0.6695, 0.3326, 0.1866], ["O", 0.3201, 0.7168, 0.5783], ["Al", 0.6942, 0.3365, 0.0302], ["O", 0.0332, 0.6694, 0.6388], ["O", 0.3632, 0.3863, 0.1462], ["O", 0.6686, 0.324, 0.698], ["Y", 0.6661, 0.8055, 0.7774], ["O", 0.5217, 0.5926, 0.6571], ["O", 0.318, 0.2076, 0.9011], ["Y", 0.2504, 0.4765, 0.2882], ["O", 0.6931, 0.4928, 0.4023]]}, "run_times": ["r²SCAN and HSE06 on the channel's crystal in our DFT code (4 atoms): 11 s on 16 vCPUs (Intel Xeon).", "melt, quench and vibrations of the glass with PET-MAD, 6 runs (105 atoms): 1,989 to 2,184 s each on 4 vCPUs (AMD EPYC).", "r²SCAN relaxation of the glass in our DFT code, 6 runs (105 atoms): 94 to 702 s each on 16 vCPUs (AMD EPYC, Intel Xeon).", "levels of the glass in our DFT code, once with HSE06 and twice with dielectric-dependent PBE0, 6 runs (105 atoms): 182 to 399 s each on 16 vCPUs (AMD EPYC, Intel Xeon).", "melt and quench of the insulator on the channel with PET-MAD, 10 runs (287 atoms): 1,051 to 1,559 s each on 16 vCPUs (AMD EPYC).", "r²SCAN relaxation of the stack in our DFT code, 10 runs (377 atoms): 304 to 1,069 s each on 16 vCPUs (AMD EPYC, Intel Xeon)."]}